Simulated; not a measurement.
{"formula": "Mo0.233V0.767B", "space_group": "Cmcm", "property": "random alloy", "of": {"alloy": "Mo1-xVxB", "x": 0.767}, "method": {"name": "r²SCAN on a special quasirandom cell of 60 atoms, at 0 K and without the entropy of mixing", "program": "The DFT code, and icet 4.0 for the arrangement", "known_error": "We have no test on such alloys, and in our tests on eight alloys of two metals, the mixing energy missed the measured or fitted one by 17 meV per atom on average, and by 48 in Cu–Au."}, "notes": ["Neither end member was found to have moments, and the cell was calculated without spin.", "The distances are means over each shared site's 7 nearest atoms.", "The formation energy is relative to bcc V, bcc Mo and α-rhombohedral B."], "structure": {"cell": {"a": 3.07, "b": 8.106, "c": 2.991}, "sites": [[{"Mo": 0.233, "V": 0.767}, "4c", 0, 0.1468, 0.25], ["B", "4c", 0, 0.4376, 0.25]], "relaxed_in": "r²SCAN", "starting_structure": "one between the relaxed MoB and VB, both begun in the structure of MoB, which is a calculated one from the Materials Project"}, "values": {"mixing_energy_meV_per_atom": -6.0, "interaction_parameter_eV_per_shared_site": -0.067, "formation_energy_eV_per_atom": -0.829, "density_g_per_cm3": 6.45, "volume_Å3_per_atom": 9.3, "volume_above_vegards_law_percent": 0.4, "mean_nearest_neighbour_distances_Å": {"Mo–B": 2.3, "V–B": 2.27}}, "ground_state": {"method": "r²SCAN", "program": "dft", "energy_above_hull_meV_per_atom": 5}, "notes_on_the_results": {"notes": ["Among measured and predicted phases the hull is of V3MoB4 (Pmm2) and VB (Cmcm), and lies 11 meV per atom below the end members in this structure, from which the mixing energy is taken.", "The mixing energy takes the end members on the cell's own k-points, and would be −6.1 meV per atom with them on their usual meshes. In our tests on small cells of metals, the k-points left errors of up to 4 meV per atom in the mixing energy.", "The structure is the supercell's average, in MoB's symmetry, and the atoms lie up to 0.05 Å from its sites. A learned potential took the relaxation's first steps, and DFT finished it."]}, "run_times": {"this_property": ["r²SCAN single point, 4 runs (4 atoms): from 5 s (200 k-points, spin-polarised) to 6 s (768 k-points, light settings) on 4 vCPUs (AMD EPYC), summing to 22 s.", "r²SCAN relaxation (4 atoms, 864 k-points, 7 steps): 8 s on 4 vCPUs (AMD EPYC).", "r²SCAN relaxation (4 atoms, 5,400 k-points, 7 steps): 11 s on 16 vCPUs (AMD EPYC).", "r²SCAN single point with band energies (4 atoms, 1,080 k-points, bands at 807 k-points): 6 s on 4 vCPUs (AMD EPYC).", "The learned potential PET-OMat, first guess at the structure, which DFT may not use (4 atoms): 8 s on 4 vCPUs (AMD EPYC).", "r²SCAN single point, 10 runs: from 5 s (4 atoms, 864 k-points, light settings) to 11 s (8 atoms, 480 k-points, spin-polarised, light settings) on 4 vCPUs (Intel Xeon), summing to 76 s.", "r²SCAN single point, 4 runs: from 7 s (8 atoms, 486 k-points, spin-polarised, light settings) to 3.4 min (60 atoms, 180 k-points) on 16 vCPUs (Intel Xeon), summing to 4.0 min.", "r²SCAN relaxation (4 atoms, 1,056 k-points, 6 steps): 9 s on 4 vCPUs (Intel Xeon).", "r²SCAN relaxation, 2 runs: 21 s (4 atoms, 5,760 k-points, 6 steps) and 1.7 min (60 atoms, 80 k-points, 5 steps) on 16 vCPUs (Intel Xeon).", "r²SCAN single point with band energies (4 atoms, 1,200 k-points, bands at 876 k-points): 12 s on 4 vCPUs (Intel Xeon).", "The learned potential PET-MAD, relaxations of the shaken end members, with the choice of their supercell (60 atoms): 34 s on 4 vCPUs (AMD EPYC).", "icet and the learned potential PET-MAD, search for a special quasirandom structure, and its relaxation to start DFT from (60 atoms): 20 s on 4 vCPUs (AMD EPYC).", "Together these used 1.9 vCPU-hours.", "Its runs, timed or not, include those on its pure end members."]}}